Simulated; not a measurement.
{"material": "Pnma GeSe(100) on P6₃/mmc WSe₂(0001)", "family": "junctions of semiconductors and insulators", "design": {"substrate": "WSe2", "film": "GeSe", "fit": 1}, "method": "One abrupt interface between two stoichiometric slabs in vacuum, at 0 K, with the film strained to the substrate. Indices are on the axes of each space group's standard setting. Each crystal was relaxed beforehand in r²SCAN+rVV10 in VASP. The learned potential PET-MAD ranked its faces and endings, and with D3 chose the arrangement, and but for magnetic metals and some other magnets set the film's thinning and inner displacements and each slab's far face, which DFT holds as they are. r²SCAN+rVV10 in our DFT code (PAW, 480 eV, dipole correction) relaxed up to 6 Å on each side of the interface, and the same atoms of each slab alone, for up to three pairs of endings. The values are those of the pair with the highest work of separation less the cost of its two cuts, which is the potential's less what the bare slabs gain in DFT. Band edges are those of the unstrained bulk crystals in HSE06, plus any spin–orbit shift from r²SCAN in VASP, lined up by the atoms' potentials in each slab's middle, and followed to the interface along any field there.", "check_against_measurements": {"summary": "The valence offsets were compared with published measurements on 103 pairs, whatever face was measured, and the conduction offsets on 40, many of them derived from measured gaps. They were 0.91 and 0.93 eV off (root mean square). Half of the valence offsets were within 0.38 eV, but 19 missed by over 1 eV, and the worst by 3.9 eV. Sorted afterwards, those with a face that is said to be made neutral by a partly filled plane, or with a warning of a field, did no better than predicting no change, and those with a gap of over 6 eV were about 1.2 eV off. The work and the dipole are unchecked. About a fifth of the library was added after this comparison: most of its magnets, ordered alloys and semimetals, every crystal of over 24 atoms, and those with Pr, Nd or a noble gas.", "properties": {"valence offset": {"bar": "missed, with a mean error in a change of 0.92 eV, against a bar of 0.35 and 1.76 for predicting no change", "least_change_taken_as_resolved": "0.95 eV"}, "conduction offset": {"bar": "missed, with a mean error in a change of 0.70 eV, against a bar of 0.35 and 1.42 for predicting no change", "least_change_taken_as_resolved": "0.95 eV"}}}, "warnings": ["Nothing tests how far the two crystals would react in time, or whether this interface could be grown. Other faces, endings or oxygen contents can give very different values."], "caution": "Some of these results are doubtful; see the notes after them.", "substrate": {"formula": "WSe2", "space_group": "P6_3/mmc", "lattice_lengths_A": [3.299, 3.299, 13.083], "face": "(0001)", "cells_in_the_ending": 1, "outer_planes_before_relaxing": "Se, W at 1.7 Å", "on_the_relaxed_bare_face": "each element's outermost atom lies at a depth of 0.0 Å for Se and 1.7 Å for W", "hse06_gap_eV": 1.42, "r2scan_rvv10_gap_without_spin_orbit_coupling_eV": 1.12, "spin_orbit_coupling_included": true, "bare_ionisation_energy_eV": 5.12, "bare_electron_affinity_eV": 3.7}, "film": {"formula": "GeSe", "space_group": "Pnma", "lattice_lengths_A": [10.904, 3.785, 4.571], "face": "(100)", "cells_in_the_ending": 1, "outer_planes_before_relaxing": "GeSe, GeSe at 2.6 Å", "on_the_relaxed_bare_face": "each element's outermost atom lies at a depth of 0.0 Å for Ge and 0.2 Å for Se", "note": "The lattice lengths are the unstrained crystal's, and the bare levels the strained film's.", "hse06_gap_eV": 1.33, "r2scan_rvv10_gap_without_spin_orbit_coupling_eV": 1.04, "spin_orbit_coupling_included": true, "bare_ionisation_energy_eV": 4.87, "bare_electron_affinity_eV": 3.54}, "fit": "4 cells of GeSe(100) on 7 of WSe₂(0001), with [021] along [5-4-10], in 66.0 Å² and 164 atoms; the film is strained by −0.1% and −4.5% in the plane and +1.2% along its normal", "values": {"valence_offset_eV": 0.3, "conduction_offset_eV": 0.21, "work_of_separation_J_per_m2": 0.41, "shortest_distance_across_A": 3.44, "interface_dipole_eV": 0.05, "alignment": "staggered (type II), with the lower conduction edge in WSe₂ and the higher valence edge in GeSe"}, "standard_errors": {}, "definitions": {"valence_offset_eV": "The film's valence edge less the substrate's.", "conduction_offset_eV": "The film's conduction edge less the substrate's.", "work_of_separation_J_per_m2": "The energy to part the interface into two relaxed slabs, with the film still strained.", "shortest_distance_across_A": "The shortest distance between an atom of the substrate and one of the film.", "interface_dipole_eV": "How far joining raises the film's levels against the substrate's, from where a common vacuum level puts them."}, "search": ["the learned potential PET-MAD, with D3's dispersion, relaxed 32 placings, and has a work of separation of 0.41 J/m² for this one", "WSe₂ ends, before relaxing and in one cell of its face, in Se, W at 1.7 Å", "GeSe ends, before relaxing and in one cell of its face, in GeSe, GeSe at 2.6 Å"], "other_endings": [], "bonding": "shortest distance across 3.44 Å (Ge–Se, the film's atom first); contacts within 1.17 times their covalent radii and 0.7 Å of both atoms' shortest: none", "structure": {"cell_A": [[-1.65, 8.572, 0.0], [-6.599, -5.715, 0.0], [0.0, 0.0, 64.8]], "symbols": "Se W Se Se W Se Se W Se Se W Se Se W Se Se W Se Se W Se Se W Se Se W Se Se W Se Se W Se Se W Se Se W Se Se W Se Se W Se Se W Se Se W Se Se W Se Se W Se Se W Se Se W Se Se W Se Se W Se Se W Se Se W Se Se W Se Se W Se Se W Se Ge Se Se Ge Ge Se Se Ge Ge Se Se Ge Ge Se Se Ge Ge Se Se Ge Ge Se Se Ge Ge Se Se Ge Ge Se Se Ge Ge Se Se Ge Ge Se Se Ge Ge Se Se Ge Ge Se Se Ge Ge Se Se Ge Ge Se Se Ge Ge Se Se Ge Ge Se Se Ge Ge Se Se Ge Ge Se Se Ge Ge Se Se Ge Ge Se Se Ge", "substrate_atoms": 84, "positions_from_the_learned_potential_A": [[-3.29, -1.91, 6.72], [-4.95, -0.96, 8.38], [-3.3, -1.91, 10.04], [-4.95, -0.95, 13.36], [-3.3, -1.9, 15.03], [-4.95, -0.95, 16.69], [-3.3, -1.9, 19.9], [-4.95, -0.95, 21.57], [-3.3, -1.9, 23.23], [-4.96, -0.95, 26.54], [-3.32, -1.91, 28.21], [-4.97, -0.96, 29.87], [-4.94, 0.95, 6.72], [-6.59, 1.9, 8.38], [-4.95, 0.95, 10.04], [-6.6, 1.9, 13.36], [-4.95, 0.95, 15.03], [-6.6, 1.9, 16.69], [-4.95, 0.95, 19.9], [-6.6, 1.9, 21.57], [-4.95, 0.95, 23.23], [-6.62, 1.9, 26.55], [-4.97, 0.95, 28.21], [-6.62, 1.91, 29.87], [-1.64, 0.95, 6.72], [-3.3, 1.9, 8.38], [-1.65, 0.95, 10.04], [-3.3, 1.9, 13.36], [-1.65, 0.95, 15.03], [-3.3, 1.9, 16.69], [-1.65, 0.95, 19.9], [-3.3, 1.9, 21.57], [-1.65, 0.95, 23.23], [-3.32, 1.9, 26.54], [-1.67, 0.95, 28.21], [-3.32, 1.9, 29.87], [-3.29, 3.8, 6.72], [-4.95, 4.76, 8.38], [-3.3, 3.8, 10.04], [-4.95, 4.76, 13.36], [-3.3, 3.81, 15.03], [-4.95, 4.76, 16.69], [-3.3, 3.81, 19.9], [-4.95, 4.76, 21.57], [-3.3, 3.81, 23.23], [-4.96, 4.76, 26.54], [-3.32, 3.81, 28.21], [-4.96, 4.76, 29.87], [-6.59, 3.8, 6.72], [-6.59, -3.82, 8.38], [-6.59, 3.8, 10.04], [-6.6, -3.81, 13.36], [-6.6, 3.81, 15.03], [-6.6, -3.81, 16.69], [-6.6, 3.81, 19.9], [-6.6, -3.81, 21.57], [-6.6, 3.81, 23.23], [-6.62, -3.81, 26.54], [-6.61, 3.81, 28.2], [-6.62, -3.81, 29.87], [-6.59, -1.91, 6.72], [-1.65, 4.76, 8.38], [-6.59, -1.91, 10.04], [-1.65, 4.76, 13.36], [-6.6, -1.9, 15.03], [-1.65, 4.76, 16.69], [-6.6, -1.9, 19.9], [-1.65, 4.76, 21.57], [-6.6, -1.9, 23.23], [-1.67, 4.76, 26.54], [-6.62, -1.91, 28.2], [-1.67, 4.76, 29.87], [-1.64, 6.66, 6.72], [-1.65, -0.96, 8.38], [-1.65, 6.66, 10.04], [-1.65, -0.95, 13.36], [-1.65, 6.67, 15.03], [-1.65, -0.95, 16.69], [-1.65, 6.67, 19.9], [-1.65, -0.95, 21.57], [-1.65, 6.67, 23.23], [-1.67, -0.96, 26.54], [-1.67, 6.66, 28.21], [-1.67, -0.96, 29.87], [-3.99, -2.71, 58.08], [-6.52, -2.41, 57.91], [-3.65, -2.41, 55.58], [-3.58, 0.14, 55.41], [-4.9, -3.48, 52.5], [-4.85, -0.94, 52.26], [-1.97, -0.94, 49.98], [-4.5, -0.62, 49.73], [-3.96, -2.69, 46.98], [-6.49, -2.37, 46.73], [-3.6, -2.36, 44.45], [-3.55, 0.17, 44.21], [-4.9, -3.48, 41.46], [-4.85, -0.94, 41.21], [-1.97, -0.94, 38.94], [-4.5, -0.62, 38.69], [-4.01, -2.69, 35.8], [-6.55, -2.4, 35.63], [-3.67, -2.4, 33.28], [-3.6, 0.15, 33.09], [-0.69, 0.15, 58.08], [-3.22, 0.45, 57.91], [-0.35, 0.45, 55.58], [-6.88, -2.71, 55.41], [-1.61, -0.62, 52.5], [-1.55, 1.91, 52.26], [-5.27, -3.8, 49.98], [-1.2, 2.23, 49.73], [-0.66, 0.17, 46.98], [-3.19, 0.49, 46.73], [-0.3, 0.49, 44.45], [-6.85, -2.68, 44.21], [-1.61, -0.62, 41.46], [-1.55, 1.91, 41.21], [-5.27, -3.8, 38.94], [-1.2, 2.23, 38.69], [-0.71, 0.16, 35.78], [-3.25, 0.47, 35.6], [-0.36, 0.47, 33.27], [-6.89, -2.68, 33.11], [-3.16, 3.01, 58.08], [-5.7, 3.31, 57.91], [-2.82, 3.3, 55.58], [-2.76, 5.86, 55.41], [-4.08, 2.23, 52.5], [-4.03, 4.77, 52.26], [-1.14, 4.77, 49.98], [-3.67, 5.09, 49.73], [-3.14, 3.03, 46.98], [-5.66, 3.35, 46.73], [-2.78, 3.35, 44.45], [-2.72, 5.89, 44.21], [-4.08, 2.23, 41.46], [-4.03, 4.77, 41.21], [-1.14, 4.77, 38.94], [-3.67, 5.09, 38.69], [-3.18, 3.02, 35.78], [-5.72, 3.32, 35.61], [-2.84, 3.32, 33.27], [-2.77, 5.87, 33.1], [-6.46, 0.15, 58.08], [-2.4, 6.16, 57.91], [-6.12, 0.45, 55.58], [-6.06, 3.0, 55.41], [-7.38, -0.62, 52.5], [-7.33, 1.91, 52.26], [-4.44, 1.91, 49.98], [-6.97, 2.23, 49.73], [-6.43, 0.17, 46.98], [-2.36, 6.2, 46.73], [-6.08, 0.49, 44.45], [-6.02, 3.03, 44.21], [-7.38, -0.62, 41.46], [-7.33, 1.91, 41.21], [-4.44, 1.91, 38.94], [-6.97, 2.23, 38.69], [-6.49, 0.16, 35.79], [-2.42, 6.18, 35.61], [-6.14, 0.46, 33.27], [-6.07, 3.02, 33.1]], "relaxed_positions_A": [[-3.29, -1.91, 6.72], [-4.95, -0.96, 8.38], [-3.3, -1.91, 10.04], [-4.95, -0.95, 13.36], [-3.3, -1.9, 15.03], [-4.95, -0.95, 16.69], [-3.3, -1.9, 19.9], [-4.95, -0.95, 21.57], [-3.3, -1.9, 23.23], [-4.96, -0.96, 26.53], [-3.32, -1.92, 28.2], [-4.96, -0.96, 29.87], [-4.94, 0.95, 6.72], [-6.59, 1.9, 8.38], [-4.95, 0.95, 10.04], [-6.6, 1.9, 13.36], [-4.95, 0.95, 15.03], [-6.6, 1.9, 16.69], [-4.95, 0.95, 19.9], [-6.6, 1.9, 21.57], [-4.95, 0.95, 23.23], [-6.62, 1.89, 26.54], [-4.97, 0.94, 28.2], [-6.62, 1.9, 29.86], [-1.64, 0.95, 6.72], [-3.3, 1.9, 8.38], [-1.65, 0.95, 10.04], [-3.3, 1.9, 13.36], [-1.65, 0.95, 15.03], [-3.3, 1.9, 16.69], [-1.65, 0.95, 19.9], [-3.3, 1.9, 21.57], [-1.65, 0.95, 23.23], [-3.32, 1.89, 26.53], [-1.67, 0.94, 28.2], [-3.32, 1.9, 29.87], [-3.29, 3.8, 6.72], [-4.95, 4.76, 8.38], [-3.3, 3.8, 10.04], [-4.95, 4.76, 13.36], [-3.3, 3.81, 15.03], [-4.95, 4.76, 16.69], [-3.3, 3.81, 19.9], [-4.95, 4.76, 21.57], [-3.3, 3.81, 23.23], [-4.96, 4.75, 26.53], [-3.31, 3.8, 28.2], [-4.96, 4.75, 29.87], [-6.59, 3.8, 6.72], [-6.59, -3.82, 8.38], [-6.59, 3.8, 10.04], [-6.6, -3.81, 13.36], [-6.6, 3.81, 15.03], [-6.6, -3.81, 16.69], [-6.6, 3.81, 19.9], [-6.6, -3.81, 21.57], [-6.6, 3.81, 23.23], [-6.62, -3.82, 26.53], [-6.61, 3.8, 28.2], [-6.61, -3.82, 29.86], [-6.59, -1.91, 6.72], [-1.65, 4.76, 8.38], [-6.59, -1.91, 10.04], [-1.65, 4.76, 13.36], [-6.6, -1.9, 15.03], [-1.65, 4.76, 16.69], [-6.6, -1.9, 19.9], [-1.65, 4.76, 21.57], [-6.6, -1.9, 23.23], [-1.67, 4.75, 26.53], [-6.61, -1.91, 28.2], [-1.66, 4.75, 29.87], [-1.64, 6.66, 6.72], [-1.65, -0.96, 8.38], [-1.65, 6.66, 10.04], [-1.65, -0.95, 13.36], [-1.65, 6.67, 15.03], [-1.65, -0.95, 16.69], [-1.65, 6.67, 19.9], [-1.65, -0.95, 21.57], [-1.65, 6.67, 23.23], [-1.67, -0.96, 26.54], [-1.67, 6.66, 28.2], [-1.67, -0.96, 29.87], [-4.05, -2.73, 57.99], [-6.59, -2.43, 57.82], [-3.71, -2.43, 55.49], [-3.64, 0.12, 55.32], [-4.97, -3.51, 52.41], [-4.91, -0.97, 52.16], [-2.03, -0.97, 49.88], [-4.56, -0.65, 49.64], [-4.02, -2.71, 46.88], [-6.55, -2.39, 46.64], [-3.66, -2.39, 44.36], [-3.61, 0.15, 44.12], [-4.97, -3.51, 41.37], [-4.91, -0.97, 41.12], [-2.03, -0.97, 38.84], [-4.56, -0.65, 38.6], [-4.01, -2.69, 35.78], [-6.55, -2.39, 35.59], [-3.66, -2.39, 33.27], [-3.6, 0.16, 33.08], [-0.75, 0.12, 57.99], [-3.29, 0.43, 57.82], [-0.41, 0.42, 55.49], [-6.94, -2.74, 55.32], [-1.67, -0.65, 52.41], [-1.62, 1.89, 52.16], [-5.33, -3.83, 49.88], [-1.26, 2.21, 49.64], [-0.72, 0.15, 46.88], [-3.25, 0.47, 46.64], [-0.36, 0.47, 44.36], [-6.91, -2.71, 44.12], [-1.67, -0.65, 41.37], [-1.62, 1.89, 41.12], [-5.33, -3.83, 38.84], [-1.26, 2.21, 38.6], [-0.71, 0.17, 35.76], [-3.24, 0.48, 35.57], [-0.35, 0.48, 33.25], [-6.89, -2.67, 33.1], [-3.22, 2.98, 57.99], [-5.76, 3.28, 57.82], [-2.88, 3.28, 55.49], [-2.82, 5.83, 55.32], [-4.14, 2.21, 52.41], [-4.09, 4.75, 52.16], [-1.2, 4.75, 49.88], [-3.73, 5.07, 49.64], [-3.2, 3.0, 46.88], [-5.72, 3.32, 46.64], [-2.84, 3.33, 44.36], [-2.79, 5.86, 44.12], [-4.14, 2.21, 41.37], [-4.09, 4.75, 41.12], [-1.2, 4.75, 38.84], [-3.73, 5.07, 38.6], [-3.18, 3.02, 35.77], [-5.72, 3.33, 35.58], [-2.83, 3.33, 33.26], [-2.77, 5.89, 33.09], [-6.52, 0.12, 57.99], [-2.46, 6.14, 57.82], [-6.18, 0.42, 55.49], [-6.12, 2.98, 55.32], [-7.44, -0.65, 52.41], [-7.39, 1.89, 52.16], [-4.5, 1.89, 49.88], [-7.03, 2.21, 49.64], [-6.5, 0.15, 46.88], [-2.42, 6.18, 46.64], [-6.14, 0.47, 44.36], [-6.09, 3.01, 44.12], [-7.44, -0.65, 41.37], [-7.39, 1.89, 41.12], [-4.5, 1.89, 38.84], [-7.03, 2.21, 38.6], [-6.48, 0.17, 35.77], [-2.42, 6.19, 35.58], [-6.13, 0.47, 33.26], [-6.06, 3.03, 33.09]], "largest_force_eV_per_A": 0.017}, "notes_on_the_results": {"warnings": ["The calculated cell of GeSe differs in shape from its measured one by over 5%, so the fit and the strains may not be the real crystal's."]}, "run_times": ["structure search with the learned potential PET-MAD and D3 (164 atoms): 164 s on 16 vCPUs (Intel Xeon).", "r²SCAN+rVV10 potentials and edges of a bulk crystal in our DFT code, 2 runs (6 to 8 atoms): 6 to 7 s each on 16 vCPUs (AMD EPYC).", "HSE06 band edges of a bulk crystal in our DFT code, 2 runs (6 to 8 atoms): 10 to 15 s each on 16 vCPUs (AMD EPYC).", "r²SCAN+rVV10 relaxation of a slab in our DFT code, 3 runs (80 to 164 atoms): 37 to 267 s each on 16 vCPUs (AMD EPYC).", "r²SCAN+rVV10 single point of a slab in our DFT code (164 atoms): 165 s on 60 vCPUs (AMD EPYC).", "r²SCAN+rVV10 single point of a slab in our DFT code, 2 runs (80 to 84 atoms): 76 to 182 s each on 16 vCPUs (AMD EPYC, Intel Xeon)."]}